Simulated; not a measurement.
{"formula": "Sr2Au2Sb", "space_group": "Immm", "property": "relaxed structure and formation energy", "method": {"name": "r²SCAN+rVV10", "program": "dft"}, "notes": ["A learned potential took the relaxation's first steps, and DFT finished it. No distortion of lower symmetry was looked for, except any that an order of spins or orbitals brings, so the crystal may be unstable against one.", "The values with spin–orbit coupling rest on a further run, with no atom moved. All the others leave it out.", "The hull is built from a list of measured and predicted phases of these elements, in the same method. Most of those were relaxed by a learned potential and then loosely by DFT, which in a few left the potential's cell as it was.", "In our tests the cohesive energies of 22 transition metals missed by 0.4 eV per atom on average, and a compound carries its elements' errors in proportion.", "The states at the Fermi level are averaged over about 0.1 eV.", "The formation energy is relative to fcc Sr (ferromagnetic in r²SCAN+rVV10, unlike the real metal; the moments lower that metal by about 8 meV per Sr atom), fcc Au and rhombohedral Sb.", "Our list of phases has no other structure of this formula, so none was compared."], "values": {"formation_energy_eV_per_atom": -0.855, "energy_above_hull_meV_per_atom": 101, "cohesive_energy_eV_per_atom": 3.72, "band_gap_eV": 0.0, "states_at_fermi_level_per_eV_per_atom": 0.4, "unenhanced_sommerfeld_coefficient_mJ_per_K2_per_mol_of_atoms": 0.94, "density_g_per_cm3": 8.49, "volume_Å3_per_atom": 27.04, "magnetic_order": "none", "formation_energy_with_spin_orbit_eV_per_atom": -0.852, "band_gap_with_spin_orbit_eV": 0.0, "states_at_fermi_level_with_spin_orbit_per_eV_per_atom": 0.37, "dimensions_of_bonding": 3, "is_polar": false, "nearest_neighbours_Å": {"Au–Au": 2.76, "Au–Sb": 3.02, "Sr–Au": 3.21}, "neighbours": {"Sr": "6 Au (2 at 3.21 and 4 at 3.26 Å), 4 Sb (2 at 3.45 and 2 at 3.80 Å) and 1 Sr at 3.67 Å", "Au": "1 Au at 2.76 Å, 2 Sb at 3.02 Å and 6 Sr (2 at 3.21 and 4 at 3.26 Å)", "Sb": "4 Au at 3.02 Å and 8 Sr (4 at 3.45 and 4 at 3.80 Å)"}, "lowest_mixture_of_other_formulas": [{"formula": "SrAu2", "space_group": "Imma", "share_of_atoms": 0.48, "formation_energy_eV_per_atom": -0.754, "structure_is_from": "the Materials Project"}, {"formula": "Sr4Sb3", "space_group": "Pbam", "share_of_atoms": 0.28, "formation_energy_eV_per_atom": -1.261, "structure_is_from": "OQMD"}, {"formula": "SrAuSb", "space_group": "P6_3/mmc", "share_of_atoms": 0.24, "formation_energy_eV_per_atom": -1.002}], "energy_above_that_mixture_meV_per_atom": 101}, "structure": {"cell": {"a": 4.625, "b": 6.656, "c": 8.784}, "sites": [["Sr", "4i", 0, 0, 0.2911], ["Au", "4g", 0, 0.2926, 0], ["Sb", "2b", 0, 0.5, 0.5]], "relaxed_in": "r²SCAN+rVV10", "before_relaxation": {"source": "a calculated one from the Alexandria database", "space_group": "Immm", "cell": {"a": 4.644, "b": 6.876, "c": 8.867}, "sites": [["Sr", "4i", 0, 0, 0.2891], ["Au", "4g", 0, 0.2939, 0], ["Sb", "2b", 0, 0.5, 0.5]]}}, "notes_on_the_results": {"notes": ["No lower state came from starting with parallel spins."], "on_the_method": {"known_error": "On compounds with a large volume per atom in our tests, it missed measured formation enthalpies by 0.06 eV per atom and volumes by 1.7% on average. Its competing phases and elements may have used any of our builds. Put on one zero, their energies agreed within 0.13 meV per atom in nine of ten, but about one magnetic run in fifty ended in another state."}}, "run_times": {"relaxation_and_ground_state": ["The learned potential PET-MAD, first guess at the structure, which DFT may not use (5 atoms): 9 s on 4 vCPUs (Intel Xeon).", "r²SCAN+rVV10 single point, 5 runs (5 atoms): from 7 s (72 k-points, spin-polarised) to 15 s (720 k-points) on 4 vCPUs (AMD EPYC), summing to 53 s.", "r²SCAN+rVV10 relaxation (5 atoms, 288 k-points, 5 steps): 8 s on 16 vCPUs (AMD EPYC).", "r²SCAN+rVV10 single point with band energies (5 atoms, 360 k-points, bands at 244 k-points): 9 s on 16 vCPUs (AMD EPYC).", "r²SCAN+rVV10 single point with density of states (5 atoms, 256 k-points, 2,048-point k-mesh for the density of states): 8 s on 16 vCPUs (AMD EPYC).", "r²SCAN+rVV10+SOC single point with density of states (5 atoms, 256 k-points, 2,048-point k-mesh for the density of states): 27 s on 16 vCPUs (AMD EPYC).", "Together these used 18 vCPU-minutes."]}}